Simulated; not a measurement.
{"formula": "CsAg2I2Br", "space_group": "P2_1/m", "property": "relaxed structure and formation energy", "method": {"name": "r²SCAN+rVV10", "program": "dft"}, "notes": ["The values with spin–orbit coupling rest on a further run, with no atom moved. All the others leave it out.", "The hull is built from a list of measured and predicted phases of these elements, in the same method. Most of those were relaxed by a learned potential and then loosely by DFT, which in a few left the potential's cell as it was.", "In our tests the cohesive energies of 22 transition metals missed by 0.4 eV per atom on average, and a compound carries its elements' errors in proportion.", "A label such as I1 counts that element's sites, in the structure's order.", "The formation energy is relative to bcc Cs, fcc Ag, solid I₂ and solid Br₂.", "Our list of phases has no other structure of this formula, so none was compared.", "r²SCAN+rVV10 puts Cu's and Ag's filled d levels too high, so such a compound's gap is typically 1 to 2 eV too narrow, and can close.", "With spin–orbit coupling a gap in r²SCAN+rVV10 is usually too narrow, so it needn't be nearer the real one than the gap without."], "structure": {"cell": {"a": 8.124, "b": 6.196, "c": 8.832, "beta": 106.68}, "sites": [["Cs", "2e", 0.1272, 0.25, 0.3296], ["Ag", "4f", 0.3975, 0.5015, 0.8371], ["I", "2e", 0.6294, 0.25, 0.4339], ["I", "2e", 0.7087, 0.25, 0.9203], ["Br", "2e", 0.1087, 0.25, 0.75]], "relaxed_in": "r²SCAN+rVV10", "before_relaxation": {"source": "a calculated one, made by putting other elements into a structure from the Materials Project or the Crystallography Open Database and relaxing it with the learned potential PET-OMat", "space_group": "P2_1/m", "cell": {"a": 8.575, "b": 6.306, "c": 9.776, "beta": 110.04}, "sites": [["Cs", "2e", 0.1345, 0.25, 0.3633], ["Ag", "4f", 0.3899, 0.5056, 0.8393], ["I", "2e", 0.6087, 0.25, 0.4046], ["I", "2e", 0.6912, 0.25, 0.9371], ["Br", "2e", 0.1098, 0.25, 0.7343]]}}, "values": {"formation_energy_eV_per_atom": -0.859, "energy_above_hull_meV_per_atom": 7, "cohesive_energy_eV_per_atom": 2.78, "band_gap_eV": 2.37, "gap_is_direct": true, "least_direct_gap_eV": 2.37, "density_g_per_cm3": 5.32, "volume_Å3_per_atom": 35.48, "magnetic_order": "none", "formation_energy_with_spin_orbit_eV_per_atom": -0.85, "band_gap_with_spin_orbit_eV": 2.21, "least_direct_gap_with_spin_orbit_eV": 2.21, "dimensions_of_bonding": 3, "is_polar": false, "nearest_neighbours_Å": {"Ag–Br": 2.74, "Ag–I": 2.8, "Cs–Br": 3.6}, "neighbours": {"Cs": "3 Br (2 at 3.60 and 1 at 3.76 Å), 7 I at 3.92 to 4.40 Å and 2 Ag at 4.37 Å", "Ag": "1 Br at 2.74 Å, 3 I (1 at 2.80, 1 at 2.88 and 1 at 2.96 Å) and 3 Ag (1 at 2.88, 1 at 3.08 and 1 at 3.12 Å) [AgBrI₃ tetrahedron, angles 95 to 121°]", "I1": "2 Ag at 2.80 Å (67° apart) and 4 Cs (1 at 3.92, 2 at 3.94 and 1 at 4.40 Å)", "I2": "4 Ag (2 at 2.88 and 2 at 2.96 Å) and 3 Cs (1 at 4.19 and 2 at 4.23 Å)", "Br": "2 Ag at 2.74 Å (69° apart) and 3 Cs (2 at 3.60 and 1 at 3.76 Å)"}, "lowest_mixture_of_other_formulas": [{"formula": "AgI", "space_group": "P6_3mc", "share_of_atoms": 0.667, "formation_energy_eV_per_atom": -0.269, "structure_is_from": "the Materials Project"}, {"formula": "CsBr", "space_group": "Pm-3m", "share_of_atoms": 0.333, "formation_energy_eV_per_atom": -2.06, "structure_is_from": "the Materials Project"}], "energy_above_that_mixture_meV_per_atom": 7}, "notes_on_the_results": {"notes": ["DFT reaches this structure both by itself and after a learned potential has taken the relaxation's first steps. No distortion of lower symmetry was looked for, except any that an order of spins or orbitals brings, so the crystal may be unstable against one.", "Through its 3 I and 1 Br, Ag shares edges with 3 Ag, and corners with 2 Ag (Ag–I–Ag 93°). That count leaves out Cs.", "No moments survive from a start with parallel spins.", "The band gap is direct, at Γ."], "on_the_method": {"known_error": "On compounds with a large volume per atom in our tests, it missed measured formation enthalpies by 0.06 eV per atom and volumes by 1.7% on average. Its competing phases and elements may have used any of our builds. Put on one zero, their energies agreed within 0.13 meV per atom in nine of ten, but about one magnetic run in fifty ended in another state."}}, "run_times": {"relaxation_and_ground_state": ["The learned potential PET-MAD, first guess at the structure, which DFT may not use (12 atoms): 12 s on 4 vCPUs (Intel Xeon).", "r²SCAN+rVV10 single point, 3 runs (12 atoms): from 6 s (18 k-points) to 19 s (24 k-points, spin-polarised) on 4 vCPUs (Intel Xeon), summing to 43 s.", "r²SCAN+rVV10 relaxation, 5 runs (12 atoms): from 7 s (18 k-points, 2 steps) to 13 s (24 k-points, 8 steps) on 16 vCPUs (Intel Xeon), summing to 50 s.", "r²SCAN+rVV10 single point with band energies (12 atoms, 24 k-points, bands at 75 k-points): 14 s on 16 vCPUs (Intel Xeon).", "r²SCAN+rVV10 single point with band energies (12 atoms, 24 k-points, bands at 10 k-points): 10 s on 4 vCPUs (Intel Xeon).", "r²SCAN+rVV10+SOC single point with band energies, 2 runs (12 atoms, 18 k-points): 12 s (bands at 12 k-points) and 12 s (with a search for the band edges over many further k-points) on 16 vCPUs (Intel Xeon).", "Together these used 28 vCPU-minutes."]}}